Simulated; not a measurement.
{"series": "O₂ molecules in amorphous In–Ga–Zn oxide (In:Ga:Zn = 2:1:3)", "what_changes": "the site", "about": "These values are gathered from the members' own records, and the series may have further members that aren't given here. A pair of members is compared in the methods that have both. The methods disagree on it if two put it in opposite orders, each by more than any stated margin, and it's otherwise too close to tell if one is within that margin. Signs are counted likewise. A percentage is null where the mean size is within the margin. Agreement between methods doesn't show that they're right.", "quantities": [{"quantity": "the level (0/−2) from the conduction edge, in eV", "methods_and_checks": ["Plane-wave PAW DFT in our DFT code, in periodic amorphous cells of about 72 metal atoms that a learned potential quenched and r²SCAN relaxed. r²SCAN found the structures, and the hybrids are single points there. DD-PBE0 has 1/ε∞ of exact exchange, and HISS is a double range-separated hybrid. Each site is an O that was chosen beside its cell's widest void. \"HSE06, relaxed\" is no single point, but has each structure converged again in HSE06. At each charge DFT relaxed starting structures about the site. Where a first round of those gave a form of the wanted sort, with an even number of electrons, a learned potential proposed more. The lowest form of that sort was taken, which needn't be the lowest in the cell. Where hops were searched, it then settled, step by step, into any lower minimum that it reaches with its charge kept, either over less than 0.2 eV or, if that minimum is no hop away, by a way no higher than its lowest hop. The film wasn't annealed about it. The two added O stay bonded: as a molecule at 0, a superoxide at −1 and a peroxide at −2. Unlike other even forms, the molecule was relaxed with spin, as a triplet, and has to keep at least 1.4 of its spin of 2 on its own atoms. Two separate added O may lie lower, and so may the charge −4, as two oxide ions. The first starts lay within about 3.5 Å of the chosen O, and were followed wherever they relaxed to. No dispersion correction was added, which would lower a molecule's energy in the film. Its turning and rattling are treated as harmonic vibrations, which is crude in a wide void. A formation energy has the Fermi level at the same method's conduction edge, counts O from ½O₂ at rest, and has Kumagai and Oba's correction for a charge's images. A level (q/q′) is the Fermi level at which those charges' lowest forms tie. Unless they say otherwise, levels are counted from the same method's conduction edge in the perfect cell, with its atoms at rest, so a positive one is in the band. The valence edge is that cell's highest filled level, and a level under it means that the holes would rather be in the band. Two charges' forms may lie at different places, and what is calculated from both then includes the energy of that move. A site that has no such form, as one that traps nothing, has no value. At 30 sites of ten such defects in three compositions, r²SCAN's search was repeated with up to twice the starts and other random shakes. Of their 55 forms, 51 kept their energy within 0.05 eV. The other four differed by 0.3 to 0.5 eV (20 to 35% of r²SCAN's mean gap), two each way, so a search can miss a lower form. In cells four times as large, relaxed again in r²SCAN at the lower cutoff and with no new search, 55 formation energies moved by 0.13 eV, and 39 levels by 0.12 (root mean squares; both about 9% of that gap). Those of charged added O, of two holes and of two trapped electrons moved by up to 0.5. At the same structures, 16 r²SCAN levels differed in VASP by 0.04 eV, and 47 formation energies by 0.08 (root mean squares; 3 and 6% of that gap). From each method's conduction edge, 27 two-electron levels of added O, and of N, F or Cl in an O's place, lay on average 0.60 eV higher in r²SCAN than in the RPA with G₀W₀'s edge, and 0.42 higher in HSE06 (20 and 14% of G₀W₀'s gap). DD-PBE0's and HISS's differed from the RPA's by 2 and 4% of it (root mean squares). No energy or level of this defect in an amorphous film was compared with a measurement, so those and their trends with composition are unchecked. We found no sound measured energy of a peroxide of In, Ga or Zn. In crystals, the enthalpies of making Li₂O₂, SrO₂ and BaO₂ from their metals' oxides and O₂ were compared with measured ones, at 298 K and with r²SCAN's harmonic modes. HSE06's were too high by 0.29 eV for each added O (a root mean square; 49% of their size), which misses our bar of 0.2 eV, DD-PBE0's by 49%, HISS's by 41% and r²SCAN's by 27%. HSE06's changes between metals were off by 17% of the measured changes, within our bar of 50%. HSE06's gap of amorphous InGaZnO₄ is 21% under measured ones, and DD-PBE0's and HISS's are 8 to 9% over."], "members": [{"member": "cell 1, site 151", "r²SCAN": -0.39, "HSE06": -0.69, "DD-PBE0": -1.05, "HISS": -1.26, "HSE06, relaxed": -0.71}, {"member": "cell 2, site 135", "r²SCAN": -0.44, "HSE06": -0.7, "DD-PBE0": -1.05, "HISS": -1.2, "HSE06, relaxed": -0.68}, {"member": "cell 3, site 130", "note": "Its charges' forms lie 5.9 Å apart.", "r²SCAN": -0.42, "HSE06": -0.68, "DD-PBE0": -1.03, "HISS": -1.11, "HSE06, relaxed": -0.71}, {"member": "cell 4, site 134", "note": "Its defect led to a lower form of the cell. Its charges' forms lie 6.4 Å apart.", "r²SCAN": -0.43, "HSE06": -0.75, "DD-PBE0": -1.1, "HISS": -1.24, "HSE06, relaxed": -0.76}, {"member": "cell 5, site 91", "note": "One of its forms is shallow in r²SCAN.", "r²SCAN": -0.12, "HSE06": -0.34, "DD-PBE0": -0.68, "HISS": -0.76, "HSE06, relaxed": -0.37}, {"member": "cell 6, site 131", "note": "Its charges' forms lie 4.8 Å apart.", "r²SCAN": -0.75, "HSE06": -1.12, "DD-PBE0": -1.48, "HISS": -1.68, "HSE06, relaxed": -1.12}, {"member": "cell 7, site 149", "r²SCAN": -0.18, "HSE06": -0.37, "DD-PBE0": -0.72, "HISS": -0.86, "HSE06, relaxed": -0.41}], "agreement": {"margin": 0.05, "all methods": {"on_each_member's_sign": {"agree": 7, "disagree": 0}, "on_each_pair's_order": {"agree": 14, "disagree": 0, "too_close_to_tell": 7}}, "HSE06 against r²SCAN": {"on_each_member's_sign": {"agree": 7, "disagree": 0}, "on_each_pair's_order": {"agree": 14, "disagree": 0, "too_close_to_tell": 7}, "mean_difference": -0.274, "mean_absolute_difference_as_percent_of_the_mean_size": 70.3, "mean_absolute_difference_in_changes_between_members_as_percent_of_their_mean_size": 31.8}, "DD-PBE0 against r²SCAN": {"on_each_member's_sign": {"agree": 7, "disagree": 0}, "on_each_pair's_order": {"agree": 14, "disagree": 0, "too_close_to_tell": 7}, "mean_difference": -0.626, "mean_absolute_difference_as_percent_of_the_mean_size": 160.4, "mean_absolute_difference_in_changes_between_members_as_percent_of_their_mean_size": 34.3}, "HISS against r²SCAN": {"on_each_member's_sign": {"agree": 7, "disagree": 0}, "on_each_pair's_order": {"agree": 15, "disagree": 0, "too_close_to_tell": 6}, "mean_difference": -0.769, "mean_absolute_difference_as_percent_of_the_mean_size": 197.1, "mean_absolute_difference_in_changes_between_members_as_percent_of_their_mean_size": 55.9}, "HSE06, relaxed against r²SCAN": {"on_each_member's_sign": {"agree": 7, "disagree": 0}, "on_each_pair's_order": {"agree": 14, "disagree": 0, "too_close_to_tell": 7}, "mean_difference": -0.29, "mean_absolute_difference_as_percent_of_the_mean_size": 74.4, "mean_absolute_difference_in_changes_between_members_as_percent_of_their_mean_size": 27.3}}}, {"quantity": "the level (0/−1) from the conduction edge, in eV", "methods_and_checks": ["Plane-wave PAW DFT in our DFT code, in periodic amorphous cells of about 72 metal atoms that a learned potential quenched and r²SCAN relaxed. r²SCAN found the structures, and the hybrids are single points there. DD-PBE0 has 1/ε∞ of exact exchange, and HISS is a double range-separated hybrid. Each site is an O that was chosen beside its cell's widest void. \"HSE06, relaxed\" is no single point, but has each structure converged again in HSE06. At each charge DFT relaxed starting structures about the site. Where a first round of those gave a form of the wanted sort, with an even number of electrons, a learned potential proposed more. The lowest form of that sort was taken, which needn't be the lowest in the cell. Where hops were searched, it then settled, step by step, into any lower minimum that it reaches with its charge kept, either over less than 0.2 eV or, if that minimum is no hop away, by a way no higher than its lowest hop. The film wasn't annealed about it. The two added O stay bonded: as a molecule at 0, a superoxide at −1 and a peroxide at −2. Unlike other even forms, the molecule was relaxed with spin, as a triplet, and has to keep at least 1.4 of its spin of 2 on its own atoms. Two separate added O may lie lower, and so may the charge −4, as two oxide ions. The first starts lay within about 3.5 Å of the chosen O, and were followed wherever they relaxed to. No dispersion correction was added, which would lower a molecule's energy in the film. Its turning and rattling are treated as harmonic vibrations, which is crude in a wide void. A formation energy has the Fermi level at the same method's conduction edge, counts O from ½O₂ at rest, and has Kumagai and Oba's correction for a charge's images. A level (q/q′) is the Fermi level at which those charges' lowest forms tie. Unless they say otherwise, levels are counted from the same method's conduction edge in the perfect cell, with its atoms at rest, so a positive one is in the band. The valence edge is that cell's highest filled level, and a level under it means that the holes would rather be in the band. Two charges' forms may lie at different places, and what is calculated from both then includes the energy of that move. A site that has no such form, as one that traps nothing, has no value. At 30 sites of ten such defects in three compositions, r²SCAN's search was repeated with up to twice the starts and other random shakes. Of their 55 forms, 51 kept their energy within 0.05 eV. The other four differed by 0.3 to 0.5 eV (20 to 35% of r²SCAN's mean gap), two each way, so a search can miss a lower form. In cells four times as large, relaxed again in r²SCAN at the lower cutoff and with no new search, 55 formation energies moved by 0.13 eV, and 39 levels by 0.12 (root mean squares; both about 9% of that gap). Those of charged added O, of two holes and of two trapped electrons moved by up to 0.5. At the same structures, 16 r²SCAN levels differed in VASP by 0.04 eV, and 47 formation energies by 0.08 (root mean squares; 3 and 6% of that gap). From each method's conduction edge, 27 two-electron levels of added O, and of N, F or Cl in an O's place, lay on average 0.60 eV higher in r²SCAN than in the RPA with G₀W₀'s edge, and 0.42 higher in HSE06 (20 and 14% of G₀W₀'s gap). DD-PBE0's and HISS's differed from the RPA's by 2 and 4% of it (root mean squares). No energy or level of this defect in an amorphous film was compared with a measurement, so those and their trends with composition are unchecked. We found no sound measured energy of a peroxide of In, Ga or Zn. In crystals, the enthalpies of making Li₂O₂, SrO₂ and BaO₂ from their metals' oxides and O₂ were compared with measured ones, at 298 K and with r²SCAN's harmonic modes. HSE06's were too high by 0.29 eV for each added O (a root mean square; 49% of their size), which misses our bar of 0.2 eV, DD-PBE0's by 49%, HISS's by 41% and r²SCAN's by 27%. HSE06's changes between metals were off by 17% of the measured changes, within our bar of 50%. HSE06's gap of amorphous InGaZnO₄ is 21% under measured ones, and DD-PBE0's and HISS's are 8 to 9% over."], "members": [{"member": "cell 1, site 151", "r²SCAN": -0.3, "HSE06": -0.66, "DD-PBE0": -1.02, "HISS": -1.19}, {"member": "cell 2, site 135", "r²SCAN": -0.54, "HSE06": -0.9, "DD-PBE0": -1.26, "HISS": -1.45, "HSE06, relaxed": -0.83}, {"member": "cell 3, site 130", "note": "Its charges' forms lie 5.9 Å apart.", "r²SCAN": -0.47, "HSE06": -0.7, "DD-PBE0": -1.04, "HISS": -1.06, "HSE06, relaxed": -0.75}, {"member": "cell 4, site 134", "note": "Its defect led to a lower form of the cell.", "r²SCAN": -0.43, "HSE06": -0.79, "DD-PBE0": -1.15, "HISS": -1.35}, {"member": "cell 5, site 91", "r²SCAN": -0.33, "HSE06": -0.7, "DD-PBE0": -1.05, "HISS": -1.23, "HSE06, relaxed": -0.71}, {"member": "cell 6, site 131", "note": "Its charges' forms lie 5.0 Å apart.", "r²SCAN": -0.66, "HSE06": -1.15, "DD-PBE0": -1.52, "HISS": -1.8, "HSE06, relaxed": -1.14}, {"member": "cell 7, site 149", "note": "One of its forms is shallow in r²SCAN.", "r²SCAN": 0.05, "HSE06": -0.17, "DD-PBE0": -0.52, "HISS": -0.69, "HSE06, relaxed": -0.2}], "agreement": {"margin": 0.05, "all methods": {"on_each_member's_sign": {"agree": 6, "disagree": 0, "too_close_to_tell": 1}, "on_each_pair's_order": {"agree": 17, "disagree": 2, "too_close_to_tell": 2}}, "HSE06 against r²SCAN": {"on_each_member's_sign": {"agree": 6, "disagree": 0, "too_close_to_tell": 1}, "on_each_pair's_order": {"agree": 17, "disagree": 0, "too_close_to_tell": 4}, "mean_difference": -0.341, "mean_absolute_difference_as_percent_of_the_mean_size": 86.0, "mean_absolute_difference_in_changes_between_members_as_percent_of_their_mean_size": 39.6}, "DD-PBE0 against r²SCAN": {"on_each_member's_sign": {"agree": 6, "disagree": 0, "too_close_to_tell": 1}, "on_each_pair's_order": {"agree": 17, "disagree": 0, "too_close_to_tell": 4}, "mean_difference": -0.697, "mean_absolute_difference_as_percent_of_the_mean_size": 175.5, "mean_absolute_difference_in_changes_between_members_as_percent_of_their_mean_size": 42.5}, "HISS against r²SCAN": {"on_each_member's_sign": {"agree": 6, "disagree": 0, "too_close_to_tell": 1}, "on_each_pair's_order": {"agree": 17, "disagree": 2, "too_close_to_tell": 2}, "mean_difference": -0.87, "mean_absolute_difference_as_percent_of_the_mean_size": 219.1, "mean_absolute_difference_in_changes_between_members_as_percent_of_their_mean_size": 73.8}, "HSE06, relaxed against r²SCAN": {"on_each_member's_sign": {"agree": 4, "disagree": 0, "too_close_to_tell": 1}, "on_each_pair's_order": {"agree": 9, "disagree": 0, "too_close_to_tell": 1}, "mean_difference": -0.336, "mean_absolute_difference_as_percent_of_the_mean_size": 82.0, "mean_absolute_difference_in_changes_between_members_as_percent_of_their_mean_size": 34.4}}}, {"quantity": "the level (−1/−2) from the conduction edge, in eV", "methods_and_checks": ["Plane-wave PAW DFT in our DFT code, in periodic amorphous cells of about 72 metal atoms that a learned potential quenched and r²SCAN relaxed. r²SCAN found the structures, and the hybrids are single points there. DD-PBE0 has 1/ε∞ of exact exchange, and HISS is a double range-separated hybrid. Each site is an O that was chosen beside its cell's widest void. \"HSE06, relaxed\" is no single point, but has each structure converged again in HSE06. At each charge DFT relaxed starting structures about the site. Where a first round of those gave a form of the wanted sort, with an even number of electrons, a learned potential proposed more. The lowest form of that sort was taken, which needn't be the lowest in the cell. Where hops were searched, it then settled, step by step, into any lower minimum that it reaches with its charge kept, either over less than 0.2 eV or, if that minimum is no hop away, by a way no higher than its lowest hop. The film wasn't annealed about it. The two added O stay bonded: as a molecule at 0, a superoxide at −1 and a peroxide at −2. Unlike other even forms, the molecule was relaxed with spin, as a triplet, and has to keep at least 1.4 of its spin of 2 on its own atoms. Two separate added O may lie lower, and so may the charge −4, as two oxide ions. The first starts lay within about 3.5 Å of the chosen O, and were followed wherever they relaxed to. No dispersion correction was added, which would lower a molecule's energy in the film. Its turning and rattling are treated as harmonic vibrations, which is crude in a wide void. A formation energy has the Fermi level at the same method's conduction edge, counts O from ½O₂ at rest, and has Kumagai and Oba's correction for a charge's images. A level (q/q′) is the Fermi level at which those charges' lowest forms tie. Unless they say otherwise, levels are counted from the same method's conduction edge in the perfect cell, with its atoms at rest, so a positive one is in the band. The valence edge is that cell's highest filled level, and a level under it means that the holes would rather be in the band. Two charges' forms may lie at different places, and what is calculated from both then includes the energy of that move. A site that has no such form, as one that traps nothing, has no value. At 30 sites of ten such defects in three compositions, r²SCAN's search was repeated with up to twice the starts and other random shakes. Of their 55 forms, 51 kept their energy within 0.05 eV. The other four differed by 0.3 to 0.5 eV (20 to 35% of r²SCAN's mean gap), two each way, so a search can miss a lower form. In cells four times as large, relaxed again in r²SCAN at the lower cutoff and with no new search, 55 formation energies moved by 0.13 eV, and 39 levels by 0.12 (root mean squares; both about 9% of that gap). Those of charged added O, of two holes and of two trapped electrons moved by up to 0.5. At the same structures, 16 r²SCAN levels differed in VASP by 0.04 eV, and 47 formation energies by 0.08 (root mean squares; 3 and 6% of that gap). From each method's conduction edge, 27 two-electron levels of added O, and of N, F or Cl in an O's place, lay on average 0.60 eV higher in r²SCAN than in the RPA with G₀W₀'s edge, and 0.42 higher in HSE06 (20 and 14% of G₀W₀'s gap). DD-PBE0's and HISS's differed from the RPA's by 2 and 4% of it (root mean squares). No energy or level of this defect in an amorphous film was compared with a measurement, so those and their trends with composition are unchecked. We found no sound measured energy of a peroxide of In, Ga or Zn. In crystals, the enthalpies of making Li₂O₂, SrO₂ and BaO₂ from their metals' oxides and O₂ were compared with measured ones, at 298 K and with r²SCAN's harmonic modes. HSE06's were too high by 0.29 eV for each added O (a root mean square; 49% of their size), which misses our bar of 0.2 eV, DD-PBE0's by 49%, HISS's by 41% and r²SCAN's by 27%. HSE06's changes between metals were off by 17% of the measured changes, within our bar of 50%. HSE06's gap of amorphous InGaZnO₄ is 21% under measured ones, and DD-PBE0's and HISS's are 8 to 9% over."], "members": [{"member": "cell 1, site 151", "r²SCAN": -0.49, "HSE06": -0.73, "DD-PBE0": -1.07, "HISS": -1.33}, {"member": "cell 2, site 135", "r²SCAN": -0.34, "HSE06": -0.49, "DD-PBE0": -0.83, "HISS": -0.94, "HSE06, relaxed": -0.52}, {"member": "cell 3, site 130", "r²SCAN": -0.38, "HSE06": -0.67, "DD-PBE0": -1.02, "HISS": -1.16, "HSE06, relaxed": -0.67}, {"member": "cell 4, site 134", "note": "Its defect led to a lower form of the cell. Its charges' forms lie 6.5 Å apart.", "r²SCAN": -0.42, "HSE06": -0.72, "DD-PBE0": -1.06, "HISS": -1.12}, {"member": "cell 5, site 91", "note": "One of its forms is shallow in r²SCAN.", "r²SCAN": 0.1, "HSE06": 0.02, "DD-PBE0": -0.31, "HISS": -0.3, "HSE06, relaxed": -0.03}, {"member": "cell 6, site 131", "r²SCAN": -0.84, "HSE06": -1.09, "DD-PBE0": -1.44, "HISS": -1.57, "HSE06, relaxed": -1.1}, {"member": "cell 7, site 149", "note": "One of its forms is shallow in r²SCAN.", "r²SCAN": -0.41, "HSE06": -0.57, "DD-PBE0": -0.92, "HISS": -1.04, "HSE06, relaxed": -0.62}], "agreement": {"margin": 0.05, "all methods": {"on_each_member's_sign": {"agree": 6, "disagree": 1}, "on_each_pair's_order": {"agree": 15, "disagree": 0, "too_close_to_tell": 6}}, "HSE06 against r²SCAN": {"on_each_member's_sign": {"agree": 6, "disagree": 0, "too_close_to_tell": 1}, "on_each_pair's_order": {"agree": 16, "disagree": 0, "too_close_to_tell": 5}, "mean_difference": -0.21, "mean_absolute_difference_as_percent_of_the_mean_size": 49.3, "mean_absolute_difference_in_changes_between_members_as_percent_of_their_mean_size": 32.6}, "DD-PBE0 against r²SCAN": {"on_each_member's_sign": {"agree": 6, "disagree": 1}, "on_each_pair's_order": {"agree": 15, "disagree": 0, "too_close_to_tell": 6}, "mean_difference": -0.553, "mean_absolute_difference_as_percent_of_the_mean_size": 129.9, "mean_absolute_difference_in_changes_between_members_as_percent_of_their_mean_size": 34.2}, "HISS against r²SCAN": {"on_each_member's_sign": {"agree": 6, "disagree": 1}, "on_each_pair's_order": {"agree": 17, "disagree": 0, "too_close_to_tell": 4}, "mean_difference": -0.669, "mean_absolute_difference_as_percent_of_the_mean_size": 157.0, "mean_absolute_difference_in_changes_between_members_as_percent_of_their_mean_size": 56.3}, "HSE06, relaxed against r²SCAN": {"on_each_member's_sign": {"agree": 4, "disagree": 0, "too_close_to_tell": 1}, "on_each_pair's_order": {"agree": 8, "disagree": 0, "too_close_to_tell": 2}, "mean_difference": -0.214, "mean_absolute_difference_as_percent_of_the_mean_size": 51.7, "mean_absolute_difference_in_changes_between_members_as_percent_of_their_mean_size": 20.5}}}, {"quantity": "the correlation energy U, which is the second electron's level less the first's, in eV", "methods_and_checks": ["Plane-wave PAW DFT in our DFT code, in periodic amorphous cells of about 72 metal atoms that a learned potential quenched and r²SCAN relaxed. r²SCAN found the structures, and the hybrids are single points there. DD-PBE0 has 1/ε∞ of exact exchange, and HISS is a double range-separated hybrid. Each site is an O that was chosen beside its cell's widest void. \"HSE06, relaxed\" is no single point, but has each structure converged again in HSE06. At each charge DFT relaxed starting structures about the site. Where a first round of those gave a form of the wanted sort, with an even number of electrons, a learned potential proposed more. The lowest form of that sort was taken, which needn't be the lowest in the cell. Where hops were searched, it then settled, step by step, into any lower minimum that it reaches with its charge kept, either over less than 0.2 eV or, if that minimum is no hop away, by a way no higher than its lowest hop. The film wasn't annealed about it. The two added O stay bonded: as a molecule at 0, a superoxide at −1 and a peroxide at −2. Unlike other even forms, the molecule was relaxed with spin, as a triplet, and has to keep at least 1.4 of its spin of 2 on its own atoms. Two separate added O may lie lower, and so may the charge −4, as two oxide ions. The first starts lay within about 3.5 Å of the chosen O, and were followed wherever they relaxed to. No dispersion correction was added, which would lower a molecule's energy in the film. Its turning and rattling are treated as harmonic vibrations, which is crude in a wide void. A formation energy has the Fermi level at the same method's conduction edge, counts O from ½O₂ at rest, and has Kumagai and Oba's correction for a charge's images. A level (q/q′) is the Fermi level at which those charges' lowest forms tie. Unless they say otherwise, levels are counted from the same method's conduction edge in the perfect cell, with its atoms at rest, so a positive one is in the band. The valence edge is that cell's highest filled level, and a level under it means that the holes would rather be in the band. Two charges' forms may lie at different places, and what is calculated from both then includes the energy of that move. A site that has no such form, as one that traps nothing, has no value. At 30 sites of ten such defects in three compositions, r²SCAN's search was repeated with up to twice the starts and other random shakes. Of their 55 forms, 51 kept their energy within 0.05 eV. The other four differed by 0.3 to 0.5 eV (20 to 35% of r²SCAN's mean gap), two each way, so a search can miss a lower form. In cells four times as large, relaxed again in r²SCAN at the lower cutoff and with no new search, 55 formation energies moved by 0.13 eV, and 39 levels by 0.12 (root mean squares; both about 9% of that gap). Those of charged added O, of two holes and of two trapped electrons moved by up to 0.5. At the same structures, 16 r²SCAN levels differed in VASP by 0.04 eV, and 47 formation energies by 0.08 (root mean squares; 3 and 6% of that gap). From each method's conduction edge, 27 two-electron levels of added O, and of N, F or Cl in an O's place, lay on average 0.60 eV higher in r²SCAN than in the RPA with G₀W₀'s edge, and 0.42 higher in HSE06 (20 and 14% of G₀W₀'s gap). DD-PBE0's and HISS's differed from the RPA's by 2 and 4% of it (root mean squares). No energy or level of this defect in an amorphous film was compared with a measurement, so those and their trends with composition are unchecked. We found no sound measured energy of a peroxide of In, Ga or Zn. In crystals, the enthalpies of making Li₂O₂, SrO₂ and BaO₂ from their metals' oxides and O₂ were compared with measured ones, at 298 K and with r²SCAN's harmonic modes. HSE06's were too high by 0.29 eV for each added O (a root mean square; 49% of their size), which misses our bar of 0.2 eV, DD-PBE0's by 49%, HISS's by 41% and r²SCAN's by 27%. HSE06's changes between metals were off by 17% of the measured changes, within our bar of 50%. HSE06's gap of amorphous InGaZnO₄ is 21% under measured ones, and DD-PBE0's and HISS's are 8 to 9% over."], "members": [{"member": "cell 1, site 151", "r²SCAN": -0.19, "HSE06": -0.06, "DD-PBE0": -0.06, "HISS": -0.14}, {"member": "cell 2, site 135", "r²SCAN": 0.19, "HSE06": 0.41, "DD-PBE0": 0.43, "HISS": 0.51, "HSE06, relaxed": 0.32}, {"member": "cell 3, site 130", "note": "Its charges' forms lie up to 5.9 Å apart.", "r²SCAN": 0.09, "HSE06": 0.03, "DD-PBE0": 0.02, "HISS": -0.1, "HSE06, relaxed": 0.08}, {"member": "cell 4, site 134", "note": "Its defect led to a lower form of the cell. Its charges' forms lie up to 6.5 Å apart.", "r²SCAN": 0.02, "HSE06": 0.07, "DD-PBE0": 0.08, "HISS": 0.23}, {"member": "cell 5, site 91", "note": "One of its forms is shallow in r²SCAN.", "r²SCAN": 0.43, "HSE06": 0.72, "DD-PBE0": 0.74, "HISS": 0.93, "HSE06, relaxed": 0.69}, {"member": "cell 6, site 131", "note": "Its charges' forms lie up to 5.0 Å apart.", "r²SCAN": -0.18, "HSE06": 0.06, "DD-PBE0": 0.08, "HISS": 0.23, "HSE06, relaxed": 0.04}, {"member": "cell 7, site 149", "note": "One of its forms is shallow in r²SCAN.", "r²SCAN": -0.46, "HSE06": -0.41, "DD-PBE0": -0.4, "HISS": -0.36, "HSE06, relaxed": -0.42}], "agreement": {"margin": 0.05, "all methods": {"on_each_member's_sign": {"agree": 4, "disagree": 2, "too_close_to_tell": 1}, "on_each_pair's_order": {"agree": 16, "disagree": 2, "too_close_to_tell": 3}}, "HSE06 against r²SCAN": {"on_each_member's_sign": {"agree": 4, "disagree": 1, "too_close_to_tell": 2}, "on_each_pair's_order": {"agree": 17, "disagree": 0, "too_close_to_tell": 4}, "mean_difference": 0.131, "mean_absolute_difference_as_percent_of_the_mean_size": 66.7, "mean_absolute_difference_in_changes_between_members_as_percent_of_their_mean_size": 43.2}, "DD-PBE0 against r²SCAN": {"on_each_member's_sign": {"agree": 4, "disagree": 1, "too_close_to_tell": 2}, "on_each_pair's_order": {"agree": 17, "disagree": 2, "too_close_to_tell": 2}, "mean_difference": 0.141, "mean_absolute_difference_as_percent_of_the_mean_size": 72.4, "mean_absolute_difference_in_changes_between_members_as_percent_of_their_mean_size": 46.5}, "HISS against r²SCAN": {"on_each_member's_sign": {"agree": 4, "disagree": 2, "too_close_to_tell": 1}, "on_each_pair's_order": {"agree": 16, "disagree": 2, "too_close_to_tell": 3}, "mean_difference": 0.2, "mean_absolute_difference_as_percent_of_the_mean_size": 114.1, "mean_absolute_difference_in_changes_between_members_as_percent_of_their_mean_size": 81.4}, "HSE06, relaxed against r²SCAN": {"on_each_member's_sign": {"agree": 4, "disagree": 0, "too_close_to_tell": 1}, "on_each_pair's_order": {"agree": 9, "disagree": 0, "too_close_to_tell": 1}, "mean_difference": 0.128, "mean_absolute_difference_as_percent_of_the_mean_size": 48.9, "mean_absolute_difference_in_changes_between_members_as_percent_of_their_mean_size": 33.5}}}, {"quantity": "the formation energy at charge 0, in eV", "methods_and_checks": ["Plane-wave PAW DFT in our DFT code, in periodic amorphous cells of about 72 metal atoms that a learned potential quenched and r²SCAN relaxed. r²SCAN found the structures, and the hybrids are single points there. DD-PBE0 has 1/ε∞ of exact exchange, and HISS is a double range-separated hybrid. Each site is an O that was chosen beside its cell's widest void. \"HSE06, relaxed\" is no single point, but has each structure converged again in HSE06. At each charge DFT relaxed starting structures about the site. Where a first round of those gave a form of the wanted sort, with an even number of electrons, a learned potential proposed more. The lowest form of that sort was taken, which needn't be the lowest in the cell. Where hops were searched, it then settled, step by step, into any lower minimum that it reaches with its charge kept, either over less than 0.2 eV or, if that minimum is no hop away, by a way no higher than its lowest hop. The film wasn't annealed about it. The two added O stay bonded: as a molecule at 0, a superoxide at −1 and a peroxide at −2. Unlike other even forms, the molecule was relaxed with spin, as a triplet, and has to keep at least 1.4 of its spin of 2 on its own atoms. Two separate added O may lie lower, and so may the charge −4, as two oxide ions. The first starts lay within about 3.5 Å of the chosen O, and were followed wherever they relaxed to. No dispersion correction was added, which would lower a molecule's energy in the film. Its turning and rattling are treated as harmonic vibrations, which is crude in a wide void. A formation energy has the Fermi level at the same method's conduction edge, counts O from ½O₂ at rest, and has Kumagai and Oba's correction for a charge's images. A level (q/q′) is the Fermi level at which those charges' lowest forms tie. Unless they say otherwise, levels are counted from the same method's conduction edge in the perfect cell, with its atoms at rest, so a positive one is in the band. The valence edge is that cell's highest filled level, and a level under it means that the holes would rather be in the band. Two charges' forms may lie at different places, and what is calculated from both then includes the energy of that move. A site that has no such form, as one that traps nothing, has no value. At 30 sites of ten such defects in three compositions, r²SCAN's search was repeated with up to twice the starts and other random shakes. Of their 55 forms, 51 kept their energy within 0.05 eV. The other four differed by 0.3 to 0.5 eV (20 to 35% of r²SCAN's mean gap), two each way, so a search can miss a lower form. In cells four times as large, relaxed again in r²SCAN at the lower cutoff and with no new search, 55 formation energies moved by 0.13 eV, and 39 levels by 0.12 (root mean squares; both about 9% of that gap). Those of charged added O, of two holes and of two trapped electrons moved by up to 0.5. At the same structures, 16 r²SCAN levels differed in VASP by 0.04 eV, and 47 formation energies by 0.08 (root mean squares; 3 and 6% of that gap). From each method's conduction edge, 27 two-electron levels of added O, and of N, F or Cl in an O's place, lay on average 0.60 eV higher in r²SCAN than in the RPA with G₀W₀'s edge, and 0.42 higher in HSE06 (20 and 14% of G₀W₀'s gap). DD-PBE0's and HISS's differed from the RPA's by 2 and 4% of it (root mean squares). No energy or level of this defect in an amorphous film was compared with a measurement, so those and their trends with composition are unchecked. We found no sound measured energy of a peroxide of In, Ga or Zn. In crystals, the enthalpies of making Li₂O₂, SrO₂ and BaO₂ from their metals' oxides and O₂ were compared with measured ones, at 298 K and with r²SCAN's harmonic modes. HSE06's were too high by 0.29 eV for each added O (a root mean square; 49% of their size), which misses our bar of 0.2 eV, DD-PBE0's by 49%, HISS's by 41% and r²SCAN's by 27%. HSE06's changes between metals were off by 17% of the measured changes, within our bar of 50%. HSE06's gap of amorphous InGaZnO₄ is 21% under measured ones, and DD-PBE0's and HISS's are 8 to 9% over."], "members": [{"member": "cell 1, site 151", "r²SCAN": 0.92, "HSE06": 1.57, "DD-PBE0": 1.56, "HISS": 1.56, "HSE06, relaxed": 1.51}, {"member": "cell 2, site 135", "r²SCAN": 0.65, "HSE06": 1.33, "DD-PBE0": 1.33, "HISS": 1.38, "HSE06, relaxed": 1.22}, {"member": "cell 3, site 130", "r²SCAN": 1.33, "HSE06": 1.88, "DD-PBE0": 1.87, "HISS": 1.81, "HSE06, relaxed": 1.86}, {"member": "cell 4, site 134", "note": "Its defect led to a lower form of the cell.", "r²SCAN": 0.92, "HSE06": 1.62, "DD-PBE0": 1.61, "HISS": 1.57, "HSE06, relaxed": 1.57}, {"member": "cell 5, site 91", "r²SCAN": 0.91, "HSE06": 1.5, "DD-PBE0": 1.49, "HISS": 1.5, "HSE06, relaxed": 1.49}, {"member": "cell 6, site 131", "r²SCAN": 1.84, "HSE06": 2.62, "DD-PBE0": 2.62, "HISS": 2.69, "HSE06, relaxed": 2.56}, {"member": "cell 7, site 149", "r²SCAN": 0.34, "HSE06": 0.75, "DD-PBE0": 0.73, "HISS": 0.67, "HSE06, relaxed": 0.74}], "agreement": {"margin": 0.05, "all methods": {"on_each_member's_sign": {"agree": 7, "disagree": 0}, "on_each_pair's_order": {"agree": 18, "disagree": 0, "too_close_to_tell": 3}}, "HSE06 against r²SCAN": {"on_each_member's_sign": {"agree": 7, "disagree": 0}, "on_each_pair's_order": {"agree": 18, "disagree": 0, "too_close_to_tell": 3}, "mean_difference": 0.623, "mean_absolute_difference_as_percent_of_the_mean_size": 63.1, "mean_absolute_difference_in_changes_between_members_as_percent_of_their_mean_size": 25.6}, "DD-PBE0 against r²SCAN": {"on_each_member's_sign": {"agree": 7, "disagree": 0}, "on_each_pair's_order": {"agree": 18, "disagree": 0, "too_close_to_tell": 3}, "mean_difference": 0.614, "mean_absolute_difference_as_percent_of_the_mean_size": 62.2, "mean_absolute_difference_in_changes_between_members_as_percent_of_their_mean_size": 26.7}, "HISS against r²SCAN": {"on_each_member's_sign": {"agree": 7, "disagree": 0}, "on_each_pair's_order": {"agree": 18, "disagree": 0, "too_close_to_tell": 3}, "mean_difference": 0.61, "mean_absolute_difference_as_percent_of_the_mean_size": 61.8, "mean_absolute_difference_in_changes_between_members_as_percent_of_their_mean_size": 36.1}, "HSE06, relaxed against r²SCAN": {"on_each_member's_sign": {"agree": 7, "disagree": 0}, "on_each_pair's_order": {"agree": 18, "disagree": 0, "too_close_to_tell": 3}, "mean_difference": 0.577, "mean_absolute_difference_as_percent_of_the_mean_size": 58.5, "mean_absolute_difference_in_changes_between_members_as_percent_of_their_mean_size": 20.8}}}, {"quantity": "the formation energy at charge −1, in eV", "methods_and_checks": ["Plane-wave PAW DFT in our DFT code, in periodic amorphous cells of about 72 metal atoms that a learned potential quenched and r²SCAN relaxed. r²SCAN found the structures, and the hybrids are single points there. DD-PBE0 has 1/ε∞ of exact exchange, and HISS is a double range-separated hybrid. Each site is an O that was chosen beside its cell's widest void. \"HSE06, relaxed\" is no single point, but has each structure converged again in HSE06. At each charge DFT relaxed starting structures about the site. Where a first round of those gave a form of the wanted sort, with an even number of electrons, a learned potential proposed more. The lowest form of that sort was taken, which needn't be the lowest in the cell. Where hops were searched, it then settled, step by step, into any lower minimum that it reaches with its charge kept, either over less than 0.2 eV or, if that minimum is no hop away, by a way no higher than its lowest hop. The film wasn't annealed about it. The two added O stay bonded: as a molecule at 0, a superoxide at −1 and a peroxide at −2. Unlike other even forms, the molecule was relaxed with spin, as a triplet, and has to keep at least 1.4 of its spin of 2 on its own atoms. Two separate added O may lie lower, and so may the charge −4, as two oxide ions. The first starts lay within about 3.5 Å of the chosen O, and were followed wherever they relaxed to. No dispersion correction was added, which would lower a molecule's energy in the film. Its turning and rattling are treated as harmonic vibrations, which is crude in a wide void. A formation energy has the Fermi level at the same method's conduction edge, counts O from ½O₂ at rest, and has Kumagai and Oba's correction for a charge's images. A level (q/q′) is the Fermi level at which those charges' lowest forms tie. Unless they say otherwise, levels are counted from the same method's conduction edge in the perfect cell, with its atoms at rest, so a positive one is in the band. The valence edge is that cell's highest filled level, and a level under it means that the holes would rather be in the band. Two charges' forms may lie at different places, and what is calculated from both then includes the energy of that move. A site that has no such form, as one that traps nothing, has no value. At 30 sites of ten such defects in three compositions, r²SCAN's search was repeated with up to twice the starts and other random shakes. Of their 55 forms, 51 kept their energy within 0.05 eV. The other four differed by 0.3 to 0.5 eV (20 to 35% of r²SCAN's mean gap), two each way, so a search can miss a lower form. In cells four times as large, relaxed again in r²SCAN at the lower cutoff and with no new search, 55 formation energies moved by 0.13 eV, and 39 levels by 0.12 (root mean squares; both about 9% of that gap). Those of charged added O, of two holes and of two trapped electrons moved by up to 0.5. At the same structures, 16 r²SCAN levels differed in VASP by 0.04 eV, and 47 formation energies by 0.08 (root mean squares; 3 and 6% of that gap). From each method's conduction edge, 27 two-electron levels of added O, and of N, F or Cl in an O's place, lay on average 0.60 eV higher in r²SCAN than in the RPA with G₀W₀'s edge, and 0.42 higher in HSE06 (20 and 14% of G₀W₀'s gap). DD-PBE0's and HISS's differed from the RPA's by 2 and 4% of it (root mean squares). No energy or level of this defect in an amorphous film was compared with a measurement, so those and their trends with composition are unchecked. We found no sound measured energy of a peroxide of In, Ga or Zn. In crystals, the enthalpies of making Li₂O₂, SrO₂ and BaO₂ from their metals' oxides and O₂ were compared with measured ones, at 298 K and with r²SCAN's harmonic modes. HSE06's were too high by 0.29 eV for each added O (a root mean square; 49% of their size), which misses our bar of 0.2 eV, DD-PBE0's by 49%, HISS's by 41% and r²SCAN's by 27%. HSE06's changes between metals were off by 17% of the measured changes, within our bar of 50%. HSE06's gap of amorphous InGaZnO₄ is 21% under measured ones, and DD-PBE0's and HISS's are 8 to 9% over."], "members": [{"member": "cell 1, site 151", "r²SCAN": 0.62, "HSE06": 0.9, "DD-PBE0": 0.54, "HISS": 0.38}, {"member": "cell 2, site 135", "r²SCAN": 0.11, "HSE06": 0.43, "DD-PBE0": 0.07, "HISS": -0.07, "HSE06, relaxed": 0.38}, {"member": "cell 3, site 130", "r²SCAN": 0.86, "HSE06": 1.19, "DD-PBE0": 0.83, "HISS": 0.76, "HSE06, relaxed": 1.11}, {"member": "cell 4, site 134", "note": "Its defect led to a lower form of the cell.", "r²SCAN": 0.49, "HSE06": 0.83, "DD-PBE0": 0.46, "HISS": 0.22}, {"member": "cell 5, site 91", "r²SCAN": 0.58, "HSE06": 0.8, "DD-PBE0": 0.44, "HISS": 0.27, "HSE06, relaxed": 0.77}, {"member": "cell 6, site 131", "r²SCAN": 1.18, "HSE06": 1.46, "DD-PBE0": 1.1, "HISS": 0.89, "HSE06, relaxed": 1.42}, {"member": "cell 7, site 149", "note": "One of its forms is shallow in r²SCAN.", "r²SCAN": 0.4, "HSE06": 0.58, "DD-PBE0": 0.22, "HISS": -0.01, "HSE06, relaxed": 0.54}], "agreement": {"margin": 0.05, "all methods": {"on_each_member's_sign": {"agree": 5, "disagree": 1, "too_close_to_tell": 1}, "on_each_pair's_order": {"agree": 19, "disagree": 0, "too_close_to_tell": 2}}, "HSE06 against r²SCAN": {"on_each_member's_sign": {"agree": 7, "disagree": 0}, "on_each_pair's_order": {"agree": 19, "disagree": 0, "too_close_to_tell": 2}, "mean_difference": 0.279, "mean_absolute_difference_as_percent_of_the_mean_size": 46.0, "mean_absolute_difference_in_changes_between_members_as_percent_of_their_mean_size": 17.4}, "DD-PBE0 against r²SCAN": {"on_each_member's_sign": {"agree": 7, "disagree": 0}, "on_each_pair's_order": {"agree": 19, "disagree": 0, "too_close_to_tell": 2}, "mean_difference": -0.0829, "mean_absolute_difference_as_percent_of_the_mean_size": 13.7, "mean_absolute_difference_in_changes_between_members_as_percent_of_their_mean_size": 16.7}, "HISS against r²SCAN": {"on_each_member's_sign": {"agree": 5, "disagree": 1, "too_close_to_tell": 1}, "on_each_pair's_order": {"agree": 19, "disagree": 0, "too_close_to_tell": 2}, "mean_difference": -0.257, "mean_absolute_difference_as_percent_of_the_mean_size": 42.5, "mean_absolute_difference_in_changes_between_members_as_percent_of_their_mean_size": 29.1}, "HSE06, relaxed against r²SCAN": {"on_each_member's_sign": {"agree": 5, "disagree": 0}, "on_each_pair's_order": {"agree": 10, "disagree": 0}, "mean_difference": 0.218, "mean_absolute_difference_as_percent_of_the_mean_size": 34.8, "mean_absolute_difference_in_changes_between_members_as_percent_of_their_mean_size": 12.3}}}, {"quantity": "the formation energy at charge −2, in eV", "methods_and_checks": ["Plane-wave PAW DFT in our DFT code, in periodic amorphous cells of about 72 metal atoms that a learned potential quenched and r²SCAN relaxed. r²SCAN found the structures, and the hybrids are single points there. DD-PBE0 has 1/ε∞ of exact exchange, and HISS is a double range-separated hybrid. Each site is an O that was chosen beside its cell's widest void. \"HSE06, relaxed\" is no single point, but has each structure converged again in HSE06. At each charge DFT relaxed starting structures about the site. Where a first round of those gave a form of the wanted sort, with an even number of electrons, a learned potential proposed more. The lowest form of that sort was taken, which needn't be the lowest in the cell. Where hops were searched, it then settled, step by step, into any lower minimum that it reaches with its charge kept, either over less than 0.2 eV or, if that minimum is no hop away, by a way no higher than its lowest hop. The film wasn't annealed about it. The two added O stay bonded: as a molecule at 0, a superoxide at −1 and a peroxide at −2. Unlike other even forms, the molecule was relaxed with spin, as a triplet, and has to keep at least 1.4 of its spin of 2 on its own atoms. Two separate added O may lie lower, and so may the charge −4, as two oxide ions. The first starts lay within about 3.5 Å of the chosen O, and were followed wherever they relaxed to. No dispersion correction was added, which would lower a molecule's energy in the film. Its turning and rattling are treated as harmonic vibrations, which is crude in a wide void. A formation energy has the Fermi level at the same method's conduction edge, counts O from ½O₂ at rest, and has Kumagai and Oba's correction for a charge's images. A level (q/q′) is the Fermi level at which those charges' lowest forms tie. Unless they say otherwise, levels are counted from the same method's conduction edge in the perfect cell, with its atoms at rest, so a positive one is in the band. The valence edge is that cell's highest filled level, and a level under it means that the holes would rather be in the band. Two charges' forms may lie at different places, and what is calculated from both then includes the energy of that move. A site that has no such form, as one that traps nothing, has no value. At 30 sites of ten such defects in three compositions, r²SCAN's search was repeated with up to twice the starts and other random shakes. Of their 55 forms, 51 kept their energy within 0.05 eV. The other four differed by 0.3 to 0.5 eV (20 to 35% of r²SCAN's mean gap), two each way, so a search can miss a lower form. In cells four times as large, relaxed again in r²SCAN at the lower cutoff and with no new search, 55 formation energies moved by 0.13 eV, and 39 levels by 0.12 (root mean squares; both about 9% of that gap). Those of charged added O, of two holes and of two trapped electrons moved by up to 0.5. At the same structures, 16 r²SCAN levels differed in VASP by 0.04 eV, and 47 formation energies by 0.08 (root mean squares; 3 and 6% of that gap). From each method's conduction edge, 27 two-electron levels of added O, and of N, F or Cl in an O's place, lay on average 0.60 eV higher in r²SCAN than in the RPA with G₀W₀'s edge, and 0.42 higher in HSE06 (20 and 14% of G₀W₀'s gap). DD-PBE0's and HISS's differed from the RPA's by 2 and 4% of it (root mean squares). No energy or level of this defect in an amorphous film was compared with a measurement, so those and their trends with composition are unchecked. We found no sound measured energy of a peroxide of In, Ga or Zn. In crystals, the enthalpies of making Li₂O₂, SrO₂ and BaO₂ from their metals' oxides and O₂ were compared with measured ones, at 298 K and with r²SCAN's harmonic modes. HSE06's were too high by 0.29 eV for each added O (a root mean square; 49% of their size), which misses our bar of 0.2 eV, DD-PBE0's by 49%, HISS's by 41% and r²SCAN's by 27%. HSE06's changes between metals were off by 17% of the measured changes, within our bar of 50%. HSE06's gap of amorphous InGaZnO₄ is 21% under measured ones, and DD-PBE0's and HISS's are 8 to 9% over."], "members": [{"member": "cell 1, site 151", "r²SCAN": 0.13, "HSE06": 0.18, "DD-PBE0": -0.53, "HISS": -0.95, "HSE06, relaxed": 0.09}, {"member": "cell 2, site 135", "r²SCAN": -0.23, "HSE06": -0.06, "DD-PBE0": -0.77, "HISS": -1.01, "HSE06, relaxed": -0.14}, {"member": "cell 3, site 130", "r²SCAN": 0.48, "HSE06": 0.52, "DD-PBE0": -0.19, "HISS": -0.4, "HSE06, relaxed": 0.45}, {"member": "cell 4, site 134", "note": "Its defect led to a lower form of the cell.", "r²SCAN": 0.07, "HSE06": 0.11, "DD-PBE0": -0.6, "HISS": -0.9, "HSE06, relaxed": 0.04}, {"member": "cell 5, site 91", "note": "One of its forms is shallow in r²SCAN.", "r²SCAN": 0.67, "HSE06": 0.82, "DD-PBE0": 0.13, "HISS": -0.02, "HSE06, relaxed": 0.74}, {"member": "cell 6, site 131", "r²SCAN": 0.34, "HSE06": 0.37, "DD-PBE0": -0.34, "HISS": -0.68, "HSE06, relaxed": 0.31}, {"member": "cell 7, site 149", "r²SCAN": -0.01, "HSE06": 0.01, "DD-PBE0": -0.7, "HISS": -1.06, "HSE06, relaxed": -0.07}], "agreement": {"margin": 0.05, "all methods": {"on_each_member's_sign": {"agree": 1, "disagree": 4, "too_close_to_tell": 2}, "on_each_pair's_order": {"agree": 19, "disagree": 0, "too_close_to_tell": 2}}, "HSE06 against r²SCAN": {"on_each_member's_sign": {"agree": 6, "disagree": 0, "too_close_to_tell": 1}, "on_each_pair's_order": {"agree": 21, "disagree": 0}, "mean_difference": 0.0714, "mean_absolute_difference_as_percent_of_the_mean_size": 25.9, "mean_absolute_difference_in_changes_between_members_as_percent_of_their_mean_size": 17.7}, "DD-PBE0 against r²SCAN": {"on_each_member's_sign": {"agree": 2, "disagree": 4, "too_close_to_tell": 1}, "on_each_pair's_order": {"agree": 21, "disagree": 0}, "mean_difference": -0.636, "mean_absolute_difference_as_percent_of_the_mean_size": 230.6, "mean_absolute_difference_in_changes_between_members_as_percent_of_their_mean_size": 18.7}, "HISS against r²SCAN": {"on_each_member's_sign": {"agree": 1, "disagree": 4, "too_close_to_tell": 2}, "on_each_pair's_order": {"agree": 19, "disagree": 0, "too_close_to_tell": 2}, "mean_difference": -0.924, "mean_absolute_difference_as_percent_of_the_mean_size": 335.2, "mean_absolute_difference_in_changes_between_members_as_percent_of_their_mean_size": 46.8}, "HSE06, relaxed against r²SCAN": {"on_each_member's_sign": {"agree": 5, "disagree": 0, "too_close_to_tell": 2}, "on_each_pair's_order": {"agree": 20, "disagree": 0, "too_close_to_tell": 1}, "mean_difference": -0.00429, "mean_absolute_difference_as_percent_of_the_mean_size": 18.1, "mean_absolute_difference_in_changes_between_members_as_percent_of_their_mean_size": 17.0}}}, {"quantity": "the barrier of the lowest hop found at charge 0 (O₂ moves to another place), in eV"}]}